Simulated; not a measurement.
{"formula": "Ca5Te4S", "space_group": "Immm", "property": "refractive index and optical absorption", "method": {"name": "r²SCAN+rVV10 by independent particles, moved to HSE06's gap, without excitons, local fields, phonons or spin–orbit coupling", "program": "dft", "known_error": "In our tests on 54 crystals with direct gaps over 1.2 eV, it missed the refractive index measured below the gap by 3% on average, while Abbe numbers were about a quarter too high, and absorption near the edge was often only half the measured."}, "notes": ["If p, d or f levels of Te form a band edge, spin–orbit coupling mixes them, which can brighten a weak or forbidden transition, though not one that parity forbids, and can shrink the spread between polarisations.", "The onsets share the error of HSE06's gap. In our tests on 150 semiconductors to which it gave 1 to 4 eV, HSE06 missed the measured gap by 0.3 eV on average, and was up to about 1 eV too narrow in ionic ones.", "Coordinates of k are in the reciprocal axes of the conventional cell.", "The remaining notes are on the crystal's structure and ground state.", "The gap in r²SCAN+rVV10 is typically 20 to 30% too narrow, by our tests.", "With spin–orbit coupling a gap in r²SCAN+rVV10 is usually too narrow, so it needn't be nearer the real one than the gap without."], "caution": "Some of these results are doubtful; see the notes after them.", "values": {"refractive_index_at_long_wavelengths": 2.39, "electronic_permittivity": 5.73, "refractive_index_at_589_nm": 2.56, "refractive_index_at_589_nm_by_polarisation": {"along a": 2.56, "along b": 2.55, "along c": 2.56}, "birefringence_at_long_wavelengths": 0.009, "birefringence_at_589_nm": 0.012, "abbe_number": null, "onset_of_direct_absorption_at_1_per_μm_eV": 3.25, "onset_above_band_gap_eV": 1.04, "onset_of_direct_absorption_at_10_per_μm_eV": 3.48, "direct_absorption_at_589_nm_per_μm": 0, "efficiency_of_an_ideal_solar_cell_0.5_μm_thick_by_direct_absorption_percent": 2.0}, "structure": {"cell": {"a": 4.369, "b": 6.245, "c": 22.054}, "sites": [["Ca", "2a", 0, 0, 0], ["Ca", "4i", 0, 0, 0.2027], ["Ca", "4i", 0, 0, 0.4117], ["Te", "4j", 0.5, 0, 0.0993], ["Te", "4j", 0.5, 0, 0.3052], ["S", "2d", 0.5, 0, 0.5]], "relaxed_in": "r²SCAN+rVV10", "starting_structure": "a calculated one from the Alexandria database"}, "ground_state": {"method": "r²SCAN+rVV10", "program": "dft", "energy_above_hull_meV_per_atom": 41, "magnetic_order": "none"}, "notes_on_the_results": {"notes": ["Every transition is moved up by 0.42 eV, which makes the least direct gap 2.47 eV, as in HSE06. The band gap in HSE06 is 2.22 eV, and without phonons nothing is absorbed between the two.", "The transition across r²SCAN+rVV10's least direct gap, at the zone-boundary point k = (0, 0, 1), is forbidden or nearly so: its Kane energy 2|p|²/m is under 0.01 eV. The first transition at that point whose mean Kane energy is 1 eV or more lies 0.77 eV higher.", "Direct absorption that is under 1 per μm, but can still matter in a thick piece, begins at the least direct gap of 2.47 eV.", "Some polarisation reaches 1 per μm at 3.23 eV, and at 3.37 eV all of them do, a spread of 0.14 eV. By axis, it is first reached at 3.23 eV along a, 3.37 eV along b and 3.35 eV along c.", "Up to 9 eV, the mean ε₂, smoothed, has a peak of 9.4 at 6.2 eV.", "The mean index rises by 0.1467 from 656 to 486 nm, for an Abbe number of 10.6, which doesn't count, since the crystal absorbs at or near those wavelengths.", "Sunlight (AM1.5G) offers 10.4 mA/cm² above the band gap of 2.22 eV, of which a film 500 nm thick on a mirror, with no reflection at its front, absorbs 1.2 by direct transitions. With only the radiative loss of a perfect absorber with that gap, a film's efficiency would be 2.0%.", "Spin–orbit coupling, which is left out, narrows the least direct gap by 0.21 eV, and may move the onsets by as much."]}, "run_times": {"this_property": ["HSE06 single point with band energies (10 atoms, 36 k-points, bands at 1 k-point): 24 s on 16 vCPUs (AMD EPYC).", "r²SCAN+rVV10 single point with independent-particle optics, 2 runs (10 atoms, 64 k-points): 26 s (1 k-point for the optics, 45 empty bands) and 4.5 min (79 empty bands) on 4 vCPUs (AMD EPYC).", "Together these used 26 vCPU-minutes."]}}